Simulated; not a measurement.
{"formula": "Pb4Ga4GeS12", "space_group": "P-42_1c", "property": "relaxed structure and ground state", "method": {"name": "vdW-DF3-opt2", "program": "VASP 6.6.1", "in_general": "The crystal is relaxed with density functional theory in VASP, a plane-wave PAW code, using vdW-DF3-opt2, a nonlocal van der Waals functional, with spin. DFT starts from a learned potential's guess (PET-MAD or PET-OMat) where that lies near the starting structure, and from the starting structure too where the guess goes far. A few collinear magnetic orders are tried wherever a moment survives, and the relaxation keeps the starting symmetry unless such an order lowers it. All this is at 0 K, for perfectly ordered crystals, without zero-point energy, spin–orbit coupling or a Hubbard U. VASP gives the energies, forces and stresses, and our own optimiser moves the atoms and the cell, with the stress corrected for the finite cutoff.", "caveats": ["Spin–orbit coupling, which is left out, may narrow this gap. In our tests on 186 insulators with lead, pooled over methods from PBE and r²SCAN to hybrids and G₀W₀, it took 0.3 eV off the gap in the median, and up to 1.4."]}, "values": {"volume_Å3_per_atom": 23.46, "density_g_per_cm3": 5.27, "formation_energy_eV_per_atom": -0.639, "band_gap_eV": 2.13, "least_direct_gap_eV": 2.23, "magnetic_order": "none"}, "structure": {"cell": {"a": 12.746, "c": 6.066}, "sites": [["Pb", "8e", 0.0097, 0.3167, 0.419], ["Ga", "8e", 0.1483, 0.7659, 0.9534], ["Ge", "2a", 0, 0, 0], ["S", "8e", 0.0175, 0.6415, 0.9538], ["S", "8e", 0.0909, 0.0962, 0.2435], ["S", "8e", 0.1883, 0.7979, 0.316]], "relaxed_in": "vdW-DF3-opt2", "starting_structure": "a measured one from the Crystallography Open Database", "before_relaxation": {"space_group": "P-42_1c", "cell": {"a": 12.673, "c": 6.128}, "sites": [["Pb", "8e", 0.0106, 0.3139, 0.4118], ["Ga", "8e", 0.1482, 0.7645, 0.9509], ["Ge", "2a", 0, 0, 0], ["S", "8e", 0.0176, 0.6401, 0.9641], ["S", "8e", 0.0933, 0.0957, 0.2388], ["S", "8e", 0.1912, 0.797, 0.3044]]}}, "measured": ["Measured at an unlisted temperature: a = 12.673 Å and c = 6.128 Å (Chen et al., Inorganic Chemistry, 2013; COD 4335589). The relaxed volume is 0.1% larger. In the measured cell, the relaxed fractional coordinates put every atom within 0.09 Å of its measured place."], "notes_on_the_results": {"notes": ["Relaxed Pb₄Ga₄GeS₁₂: space group P-42_1c, 42 atoms in the primitive cell, 23.46 Å³ per atom, 5.27 g/cm³", "Neighbours: Pb has 7 S at 2.87 to 3.36 Å [1 more S at 3.78 Å]. Ga has 4 S (1 at 2.28, 1 at 2.29 and 2 at 2.30 Å) [GaS₄ tetrahedron, angles 104 to 115°]. Ge has 4 S at 2.24 Å [GeS₄ tetrahedron, angles 98 to 116°]. S1 has 1 Ga at 2.30 Å and 4 Pb at 2.87 to 3.31 Å. S2 has 1 Ge at 2.24 Å, 1 Ga at 2.28 Å (Ge–S–Ga 103°) and 1 Pb at 3.18 Å. S3 has 2 Ga at 2.29 and 2.30 Å (107° apart) and 2 Pb at 2.98 and 3.36 Å. The shortest Ga–Ge distance is 3.54 Å, Pb–Ga 3.55 Å and Ga–Ga 3.70 Å.", "Formation energy: −0.639 eV per atom, from fcc Pb (space group Fm-3m), α-Ga (space group Cmce), Ge (space group Fd-3m) and orthorhombic S₈ (space group Fddd).", "Magnetism: no moments survive from a start with parallel spins.", "Band gap (vdW-DF3-opt2): 2.13 eV, indirect, from M to A. The least direct gap is 2.23 eV, at A. Spin–orbit coupling, which is left out, may narrow this gap. In our tests on 186 insulators with lead, pooled over methods from PBE and r²SCAN to hybrids and G₀W₀, it took 0.3 eV off the gap in the median, and up to 1.4."]}, "run_times": {"this_calculation": ["The learned potential PET-MAD, first guess at the structure, which DFT may not use (42 atoms): 26 s on 4 vCPUs (AMD EPYC).", "VASP, vdW-DF3-opt2 single point, 2 runs (42 atoms): 3.2 min (4 k-points, spin-polarised, light settings) and 6.3 min (24 k-points) on 32 vCPUs.", "The learned potential PET-OMat, finite-difference Hessian to precondition DFT's relaxation (42 atoms): 13 s on 4 vCPUs (Intel Xeon).", "VASP, vdW-DF3-opt2 relaxation (42 atoms, 4 k-points, 4 steps): 8.1 min on 32 vCPUs (Intel Xeon).", "VASP, vdW-DF3-opt2 single point with band energies (42 atoms, 12 k-points, bands at 64 k-points): 19 min on 32 vCPUs (AMD EPYC).", "Together these used 20 vCPU-hours."]}}